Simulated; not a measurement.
{"formula": "Sc12HfIn3", "space_group": "P4/mmm", "property": "relaxed structure and formation energy", "method": {"name": "r²SCAN", "program": "dft", "known_error": "On alloys and other crystals with few anions or none in our tests, it missed measured formation enthalpies by 0.05 eV per atom and volumes by 1.5% on average. Its competing phases and elements may have used any of our builds. Put on one zero, their energies agreed within 0.13 meV per atom in nine of ten, but about one magnetic run in fifty ended in another state."}, "notes": ["A learned potential took the relaxation's first steps, and DFT finished it. No distortion of lower symmetry was looked for, except any that an order of spins or orbitals brings, so the crystal may be unstable against one.", "The values with spin–orbit coupling rest on a further run, with no atom moved and the spins started along c. All the others leave it out.", "The hull is built from a list of measured and predicted phases of these elements, in the same method. Most of those were relaxed by a learned potential and then loosely by DFT, which in a few left the potential's cell as it was.", "In our tests the cohesive energies of 22 transition metals missed by 0.4 eV per atom on average, and a compound carries its elements' errors in proportion.", "The states at the Fermi level are averaged over about 0.1 eV.", "A label such as Sc1 counts that element's sites, in the structure's order.", "The formation energy is relative to hcp Sc (ferromagnetic in r²SCAN, unlike the real metal; the moments lower that metal by about 40 meV per Sc atom), hcp Hf and tetragonal In.", "Our list of phases has no other structure of this formula, so none was compared.", "r²SCAN can give a metal moments that are too large, or that the real one lacks, and can choose the wrong order."], "caution": "Some of these results are doubtful; see the notes after them.", "values": {"formation_energy_eV_per_atom": -0.243, "energy_above_hull_meV_per_atom": 44, "cohesive_energy_eV_per_atom": 4.11, "band_gap_eV": 0.0, "states_at_fermi_level_per_eV_per_atom": 0.71, "unenhanced_sommerfeld_coefficient_mJ_per_K2_per_mol_of_atoms": 1.67, "density_g_per_cm3": 4.71, "volume_Å3_per_atom": 23.41, "magnetic_order": "ferromagnetic", "kind_of_order_is_decided_in_this_method": false, "net_moment_μB_per_formula_unit": 5.57, "formation_energy_with_spin_orbit_eV_per_atom": -0.246, "band_gap_with_spin_orbit_eV": 0.0, "states_at_fermi_level_with_spin_orbit_per_eV_per_atom": 0.72, "dimensions_of_bonding": 3, "is_polar": false, "nearest_neighbours_Å": {"Sc–Sc": 3.17, "Sc–In": 3.2, "Sc–Hf": 3.21}, "neighbours": {"Sc1": "4 Hf at 3.21 Å and 8 Sc at 3.22 Å [cuboctahedron]", "Sc2, Sc3 and Sc5": "8 Sc at 3.17 to 3.27 Å and 4 In at 3.20 to 3.21 Å [cuboctahedron]", "Sc4": "8 Sc (4 at 3.21, 2 at 3.22 and 2 at 3.27 Å), 2 Hf at 3.22 Å and 2 In at 3.23 Å [cuboctahedron]", "Hf": "12 Sc (4 at 3.21 and 8 at 3.22 Å) [cuboctahedron]", "In1 and In2": "12 Sc at 3.20 to 3.23 Å [cuboctahedron]"}, "lowest_mixture_of_other_formulas": [{"formula": "Sc3In", "space_group": "P6_3/mmc", "share_of_atoms": 0.75, "formation_energy_eV_per_atom": -0.382, "structure_is_from": "the Materials Project"}, {"formula": "Sc", "share_of_atoms": 0.175}, {"formula": "ScHf5", "space_group": "P-62m", "share_of_atoms": 0.075, "formation_energy_eV_per_atom": -0.006, "structure_is_from": "the Materials Project"}], "energy_above_that_mixture_meV_per_atom": 44}, "structure": {"cell": {"a": 4.538, "c": 18.189}, "sites": [["Sc", "1a", 0, 0, 0], ["Sc", "1b", 0, 0, 0.5], ["Sc", "2g", 0, 0, 0.2544], ["Sc", "4i", 0, 0.5, 0.1253], ["Sc", "4i", 0, 0.5, 0.3757], ["Hf", "1c", 0.5, 0.5, 0], ["In", "1d", 0.5, 0.5, 0.5], ["In", "2h", 0.5, 0.5, 0.2518]], "relaxed_in": "r²SCAN", "before_relaxation": {"source": "a calculated one from the Alexandria database", "space_group": "P4/mmm", "cell": {"a": 4.52, "c": 18.212}, "sites": [["Sc", "1a", 0, 0, 0], ["Sc", "1b", 0, 0, 0.5], ["Sc", "2g", 0, 0, 0.2529], ["Sc", "4i", 0, 0.5, 0.124], ["Sc", "4i", 0, 0.5, 0.3754], ["Hf", "1c", 0.5, 0.5, 0], ["In", "1d", 0.5, 0.5, 0.5], ["In", "2h", 0.5, 0.5, 0.2517]]}}, "notes_on_the_results": {"notes": ["The magnetic order is undecided, since the lowest states are too close to rank with confidence."]}, "run_times": {"relaxation_and_ground_state": ["The learned potential PET-MAD, first guess at the structure, which DFT may not use (16 atoms): 11 s on 4 vCPUs (Intel Xeon).", "r²SCAN single point, 2 runs (16 atoms): 14 s (144 k-points, light settings) and 24 s (32 k-points, spin-polarised) on 4 vCPUs (AMD EPYC).", "r²SCAN single point, 88 runs (spin-polarised): from 12 s (16 atoms, 144 k-points, light settings) to 4.2 min (32 atoms, 72 k-points, light settings) on 16 vCPUs, summing to 61 min.", "r²SCAN relaxation, 5 runs (16 atoms, spin-polarised, 5 steps): from 32 s (98 k-points) to 1.7 min (576 k-points) on 16 vCPUs (AMD EPYC), summing to 5.2 min.", "r²SCAN single point with band energies (16 atoms, 576 k-points, bands at 85 k-points, spin-polarised): 70 s on 16 vCPUs (AMD EPYC).", "r²SCAN single point with density of states (16 atoms, 50 k-points, 400-point k-mesh for the density of states, spin-polarised): 22 s on 16 vCPUs (AMD EPYC).", "r²SCAN+SOC single point with density of states (16 atoms, 50 k-points, 400-point k-mesh for the density of states): 74 s on 16 vCPUs (AMD EPYC).", "Together these used 18 vCPU-hours."]}}